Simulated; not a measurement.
{"formula": "HTeO3", "space_group": "Pna2_1", "property": "Bader charges", "method": {"name": "r²SCAN+rVV10, with Bader's analysis of the density", "program": "our DFT code", "known_error": "In our tests on over 100 crystals, our DFT code's and VASP's mean charges of an element differed by 0.01 e in the median, and by about 0.3 e at most, in perchlorates, where our DFT code's match a calculation with all the electrons."}, "notes": ["Sites are numbered by element in the order of the structure's list, and are given only where an element's atoms differ by 0.05 e or more.", "A Bader charge is not an oxidation state: in a salt it's usually smaller, and in an alloy it also counts how the atoms share the space.", "Our own script averages the atoms' charges, and gives any maximum of the density on a bond between two like atoms of a non-metal or metalloid to those atoms.", "The values leave out spin–orbit coupling.", "The remaining notes are on the crystal's structure and ground state.", "The gap in r²SCAN+rVV10 is typically 20 to 30% too narrow, by our tests."], "caution": "The crystal's structure or ground state is in some doubt; see the notes after the results.", "values": {"mean_charges_e": {"H": 0.65, "Te": 3.0, "O": -1.22}, "charges_of_unlike_sites_e": {"Te1": 2.52, "Te2": 3.48}, "mean_basin_volumes_Å3": {"H": 1.6, "Te": 12.3, "O": 14.3}}, "structure": {"cell": {"a": 12.017, "b": 8.018, "c": 4.726}, "sites": [["H", "4a", 0.2224, 0.1145, 0], ["H", "4a", 0.2495, 0.385, 0.1966], ["Te", "4a", 0.0603, 0.6404, 0.0437], ["Te", "4a", 0.1104, 0.0343, 0.4099], ["O", "4a", 0.0152, 0.9073, 0.6687], ["O", "4a", 0.0492, 0.546, 0.4057], ["O", "4a", 0.0762, 0.2349, 0.6123], ["O", "4a", 0.1484, 0.838, 0.2204], ["O", "4a", 0.209, 0.1693, 0.1837], ["O", "4a", 0.2323, 0.0048, 0.6764]], "relaxed_in": "r²SCAN+rVV10", "starting_structure": "a calculated one from the Materials Project"}, "ground_state": {"method": "r²SCAN+rVV10", "program": "our DFT code", "energy_above_hull_meV_per_atom": 0, "magnetic_order": "none"}, "notes_on_the_results": {"notes": ["The remaining notes are on the crystal's structure and ground state.", "Only estimates put some other structures of this formula higher, so one may still be lower. They rest partly on a stored DFT result in our DFT code's r²SCAN+D4, shifted by a fit to the scale of our DFT code's r²SCAN+rVV10, and partly on a structure that a learned potential relaxed, and DFT didn't."]}, "run_times": {"this_property": ["Our DFT code, r²SCAN+rVV10 single point with Bader charges (40 atoms, 96 k-points): 37 s on 16 vCPUs (AMD EPYC)."]}}